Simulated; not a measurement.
{"formula": "VCrB4", "space_group": "Immm", "property": "magnetocrystalline anisotropy and orbital moments", "method": {"name": "r²SCAN with spin–orbit coupling, in the projected form, by second variation, summed by tetrahedra", "program": "dft", "known_error": "On 20 ferromagnetic metals in our tests, given their measured structures and orders, it had the measured easy direction for 16 and the anisotropy constant within a factor of two for 10, but another order can reverse its sign. r²SCAN has no unique form for spins that can tilt. On 60 random magnets with small cells, in the DFT code but with smearing, older PAW data and coarser k-meshes, the spin–orbit part in its multicollinear form, which we trust less, differed from the projected form's by a median of 21%, and had the other sign for 6. In the projected form, second variation came within 10% of self-consistent runs for 56 of the 58 of those that had both."}, "notes": ["In the calculated order, spins are opposed in all of the Cr–V pairs at 2.96 Å and in none of the Cr–Cr pairs at 2.97 Å. The real crystal's pattern can be another.", "The anisotropy is for 0 K, and includes the dipolar energy. We haven't tested the orbital moments against measurements.", "The remaining notes are on the crystal's structure and ground state.", "r²SCAN puts the magnetic metals Cr, Fe and Co too low in energy beside many of their compounds, so one that has been made can seem unstable, most of all where that element is among its competing phases.", "r²SCAN can give a metal moments that are too large, or that the real one lacks, and can choose the wrong order."], "caution": "The crystal's structure or ground state is in some doubt; see the notes after the results.", "values": {"anisotropy_constant_MJ_per_m3": 0.0051, "anisotropy_energy_meV_per_magnetic_atom": 0.0007, "hard_axis": "c", "direction_is_clear_of_the_k_point_error": false, "orbital_moments_μB": {"spins along a": {"V": -0.008, "Cr": -0.018}, "spins along b": {"V": -0.008, "Cr": -0.019}}}, "structure": {"cell": {"a": 2.969, "b": 5.124, "c": 6.21}, "sites": [["V", "2a", 0, 0, 0], ["Cr", "2c", 0.5, 0.5, 0], ["B", "8l", 0, 0.3334, 0.2496]], "relaxed_in": "r²SCAN", "starting_structure": "a calculated one from the Open Quantum Materials Database"}, "ground_state": {"method": "r²SCAN", "program": "dft", "energy_above_hull_meV_per_atom": 18, "magnetic_order": "antiferromagnetic", "kind_of_order_is_decided_in_this_method": false}, "notes_on_the_results": {"notes": ["Spin–orbit coupling is added to the collinear state by second variation. In r²SCAN the spin moments within atomic spheres are V ±0.66, Cr ±1.98 μB. The magnetic atoms are taken to be those of V and Cr.", "The easiest direction comes out as a. Spins along b cost 0.0007 meV per magnetic atom more, and along c, the hardest, 0.0386. The barrier between the first two is K = 0.0051 MJ/m³, to within about 0.0036 from the k-points and how they are summed. K is too near its error, so which direction is easier isn't settled.", "In meV per magnetic atom, the energy along b less that along a is made of −0.0232 from spin–orbit coupling in second variation with smearing, +0.0007 from removing the smearing and +0.0233 from the dipolar fields between the atoms (without a sample's shape). Half the change in each element's spin–orbit energy is V −0.0082, Cr −0.0146, B −0.0002. That splits what two elements cause together equally between them, and would add up to the first part if second order were exact.", "Orbital moments are means over a site's atoms, projected on orthogonalised (Löwdin) atomic orbitals, in second variation, and positive where parallel to the atom's spin.", "The dipolar part is summed over the spin density of the run without spin–orbit coupling. It leaves out each atom's field on itself, taking an atom to be all the points that lie nearest to it. With touching spheres as the atoms, it would be +0.0227 meV per magnetic atom, in place of +0.0233.", "In its projected form, r²SCAN sees the spin density only along the direction that is being tested, so a tilt of the spins away from that direction has no exchange field.", "The finest k-mesh has 4,000 points. The directions' energies are summed on it by tetrahedra, which have no smearing but converge more slowly with the k-mesh. The density, the spin and orbital moments and the elements' shares have a Gaussian smearing of 0.1 eV. The PAW data and the cutoff, of 528 eV, are the defaults of the DFT code.", "The remaining notes are on the crystal's structure and ground state.", "Another structure of this formula, one from the Materials Project in space group P6/mmm, lies 18 meV per atom below the crystal.", "The magnetic order is undecided, since the lowest states are too close to rank with confidence."]}, "run_times": {"this_property": ["r²SCAN single point (12 atoms, 500 k-points, spin-polarised): 21 s on 4 vCPUs (Intel Xeon).", "NumPy and SciPy, dipolar sum over the spin density: 7 s on 4 vCPUs (Intel Xeon).", "r²SCAN single point with force-theorem magnetic anisotropy, continued from the converged state (12 atoms, 500 k-points, 4,000-point k-mesh for the non-self-consistent bands, spin-polarised): 4.2 min on 4 vCPUs (Intel Xeon).", "Together these used 19 vCPU-minutes."]}}